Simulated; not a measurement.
{"formula": "Rb3CoO4", "space_group": "Imm2", "property": "relaxed structure and formation energy", "method": {"name": "r²SCAN+U (U = 2.3 eV on Co)", "program": "dft", "known_error": "On oxides and halides with a U in our tests, it missed measured formation enthalpies by 0.03 eV per atom and volumes by 1% on average. Its competing phases and elements may have used any of our builds. Put on one zero, their energies agreed within 0.13 meV per atom in nine of ten, but about one magnetic run in fifty ended in another state."}, "notes": ["The hull is built from a list of measured and predicted phases of these elements, in the same method. Most of those were relaxed by a learned potential and then loosely by DFT, which in a few left the potential's cell as it was.", "The energies of the metals with a U, and of O₂, F₂ and Cl₂, each have a shift that is fitted to measured formation enthalpies.", "A label such as Rb1 counts that element's sites, in the structure's order.", "The formation energy is relative to bcc Rb, Co's fitted energy and O₂'s fitted energy.", "In a compound of low-spin Fe, Co or Ni without moments, the gap in r²SCAN+U can be too wide as well as too narrow."], "values": {"formation_energy_eV_per_atom": -1.265, "energy_above_hull_meV_per_atom": 101, "band_gap_eV": 1.61, "gap_is_direct": true, "least_direct_gap_eV": 1.61, "density_g_per_cm3": 3.92, "volume_Å3_per_atom": 20.08, "magnetic_order": "none", "list_of_orders": [{"order": "parallel spins (2.4 μB on Co)", "energy_meV_per_magnetic_atom": 0}, {"order": "spins opposed in all of the Co–Co pairs at 6.02 Å, half at 6.07 Å and all at 6.35 Å (2.4 μB on Co)", "energy_meV_per_magnetic_atom": 0.4}, {"order": "spins opposed in all of the Co–Co pairs at 6.02 Å, half at 6.07 Å and none at 6.35 Å (2.4 μB on Co)", "energy_meV_per_magnetic_atom": 1.1}, {"order": "spins opposed in none of the Co–Co pairs at 6.02 Å, half at 6.07 Å and all at 6.35 Å (2.4 μB on Co)", "energy_meV_per_magnetic_atom": 1.5}], "dimensions_of_bonding": 3, "is_polar": true, "nearest_neighbours_Å": {"Co–O": 1.68, "Rb–O": 2.58}, "neighbours": {"Rb1": "4 O (2 at 2.58 and 2 at 2.89 Å) [RbO₄, all to one side, with angles of 79, 80 and 150°]", "Rb2": "7 O at 2.72 to 3.15 Å", "Co": "4 O (2 at 1.68 and 2 at 1.69 Å) [CoO₄ tetrahedron, angles 107 to 113°]", "O1": "1 Co at 1.68 Å and 5 Rb (1 at 2.58, 2 at 2.94 and 2 at 3.15 Å)", "O2": "1 Co at 1.69 Å and 4 Rb (1 at 2.72, 1 at 2.89 and 2 at 3.12 Å)"}, "shortest_distances_of_other_pairs_Å": {"Rb–Co": 3.57, "Rb–Rb": 3.62}, "lowest_mixture_of_other_formulas": [{"formula": "Rb6Co2O7", "space_group": "P2_1/c", "share_of_atoms": 0.625, "formation_energy_eV_per_atom": -1.422, "structure_is_from": "the Materials Project"}, {"formula": "Rb2CoO3", "space_group": "Cmce", "share_of_atoms": 0.25, "formation_energy_eV_per_atom": -1.4, "structure_is_from": "Alexandria"}, {"formula": "RbO2", "space_group": "I4/mmm", "share_of_atoms": 0.125, "formation_energy_eV_per_atom": -1.022, "structure_is_from": "the Materials Project"}], "energy_above_that_mixture_meV_per_atom": 101}, "structure": {"cell": {"a": 6.016, "b": 8.407, "c": 6.353}, "sites": [["Rb", "2a", 0, 0, 0], ["Rb", "4d", 0, 0.2393, 0.4743], ["Co", "2b", 0, 0.5, 0.0298], ["O", "4c", 0.2751, 0, 0.6875], ["O", "4d", 0, 0.3328, 0.8834]], "relaxed_in": "r²SCAN+U (U = 2.3 eV on Co)", "before_relaxation": {"source": "a calculated one from the Alexandria database", "space_group": "C2", "cell": {"a": 10.241, "b": 6.661, "c": 6.6, "beta": 129.16}, "sites": [["Rb", "2a", 0, 0, 0], ["Rb", "4c", 0.2469, 0.5184, 0.238], ["Co", "2b", 0, 0.5583, 0.5], ["O", "4c", 0.0535, 0.7224, 0.3551], ["O", "4c", 0.1441, 0.397, 0.7543]]}}, "notes_on_the_results": {"notes": ["DFT reaches this structure both by itself and after a learned potential has taken the relaxation's first steps. No distortion of lower symmetry was looked for, except any that an order of spins or orbitals brings, so the crystal may be unstable against one.", "The crystal's relaxation began in space group C2 with 8 atoms in the primitive cell, and ended within 0.03 Å of the higher symmetry of space group Imm2.", "Another structure of this formula, one built by analogy with a form of K₃CoO₄, in space group Pnma, lies 63 meV per atom below the crystal. That structure has a formation energy of −1.329 eV per atom and 19.1 Å³ per atom, and is listed with 32 atoms in its primitive cell. On its own mesh of k-points, that structure's gap is 1.1 eV in r²SCAN+U (a full calculation may find another magnetic order, and a gap that differs by about 1 eV).", "This is the lowest state found from 12 collinear starts. The list's distances and energies, per Co, are from rougher runs with fewer k-points, on one structure close to the final one. With the two compared states relaxed and with the full k-points, this state lies 5.3 meV per Co below parallel spins. Of the final runs with clear moments, the lowest is antiferromagnetic, with moments of up to 2.4 μB, and lies 4.1 meV per Co above the ground state. The list leaves out further states, from +4.0 up.", "Occupations of the d shells' natural orbitals, out of 1 for each spin, with U = 2.3 eV on Co: Co, 0.99 × 2, 0.52 × 3 in both spins.", "The band gap is direct, at the zone-boundary point k = (0, 1, 0). Here k is in the reciprocal axes of the conventional cell."]}, "run_times": {"relaxation_and_ground_state": ["The learned potential PET-OMat, first guess at the structure, which DFT may not use (8 atoms): 13 s on 4 vCPUs (AMD EPYC).", "r²SCAN+U single point, 18 runs: from 8 s (8 atoms, 36 k-points, light settings) to 33 s (16 atoms, 24 k-points, spin-polarised, light settings) on 4 vCPUs (Intel Xeon), summing to 6.8 min.", "r²SCAN+U single point, 6 runs (spin-polarised): from 11 s (8 atoms, 240 k-points) to 37 s (16 atoms, 60 k-points, light settings) on 16 vCPUs, summing to 1.7 min.", "r²SCAN+U search for the lowest filling of the orbitals, 2 runs (8 atoms, 16 k-points, spin-polarised, light settings): 25 s each on 4 vCPUs (Intel Xeon).", "r²SCAN+U relaxation, 6 runs: from 11 s (8 atoms, 6×6×6 k-mesh, 2 steps) to 34 s (8 atoms, 5×5×5 k-mesh, spin-polarised, 7 steps) on 16 vCPUs, summing to 1.9 min.", "r²SCAN+U relaxation, 3 runs (8 atoms): from 16 s (60 k-points, 3 steps) to 40 s (36 k-points, spin-polarised, 7 steps) on 4 vCPUs (Intel Xeon), summing to 89 s.", "r²SCAN+U single point with band energies (8 atoms, 6×6×6 k-mesh, bands at 134 k-points): 9 s on 16 vCPUs (AMD EPYC).", "r²SCAN+U single point with band energies, 2 runs (8 atoms, 6×6×6 k-mesh): 22 s (bands at 15 k-points) and 25 s (bands at 25 k-points) on 4 vCPUs (Intel Xeon).", "Together these used 1.7 vCPU-hours."]}}